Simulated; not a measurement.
{"formula": "Rb3TlMn2Cl9", "space_group": "P-3m1", "property": "band gap", "method": {"name": "HSE06, without phonons or spin–orbit coupling", "program": "dft", "known_error": "In our tests on 44 magnetic insulators of 3d metals, HSE06 missed the measured gap, mostly an edge of absorption, by 0.7 eV on average, and was usually too wide."}, "notes": ["Whether the gap is direct is judged in the zone of the magnetic cell, which is twice as large as the crystal's primitive cell and folds its bands.", "Spin–orbit coupling, which is left out, may narrow or close this gap.", "In our tests on 202 insulators with thallium, it took 0.15 eV off the gap in the median, and up to 1.0.", "HSE06 can hold up moments and open a false gap in a compound that is really a metal, as many with one d electron or a mixed valence are.", "HSE06 with spin–orbit coupling isn't set up here for magnets.", "The remaining notes are on the crystal's structure and ground state.", "r²SCAN+U+rVV10 can choose the wrong magnetic order, or give one to a crystal that really has none."], "caution": "The crystal's structure or ground state is in some doubt; see the notes after the results.", "values": {"band_gap_eV": 0.19, "gap_type": "indirect", "least_direct_gap_eV": 0.64, "band_gap_with_spin_orbit_eV": null, "sizes_of_the_largest_moments_within_atomic_spheres_μB": {"Mn": 4.38, "Tl": 0.24}}, "structure": {"cell": {"a": 7.284, "c": 9.022}, "sites": [["Rb", "1a", 0, 0, 0], ["Rb", "2d", "1/3", "2/3", 0.3292], ["Tl", "1b", 0, 0, 0.5], ["Mn", "2d", "1/3", "2/3", 0.8445], ["Cl", "3e", 0.5, 0, 0], ["Cl", "6i", 0.1754, 0.8246, 0.6838]], "relaxed_in": "r²SCAN+U+rVV10 (U = 1.7 eV on Mn)", "starting_structure": "a calculated one from the Alexandria database"}, "ground_state": {"method": "r²SCAN+U+rVV10", "program": "dft", "energy_above_hull_meV_per_atom": 42, "band_gap_eV": 0.0, "band_gap_with_spin_orbit_eV": 0.0, "magnetic_order": "antiferromagnetic"}, "notes_on_the_results": {"notes": ["The remaining notes are on the crystal's structure and ground state.", "The crystal's relaxation moved far from the starting structure.", "The ground state's Fermi level lies about 1.1 eV below a gap of about 2.7 eV, with 2 holes between them for every 30 atoms.", "The crystal comes out as a metal with its U, which suits insulators: a U favours moments, and an order of charges or orbitals that would open a gap can be missed."]}, "run_times": {"this_property": ["HSE06 single point with band energies, 3 runs (30 atoms, 9 k-points, spin-polarised): from 64 s (bands at 3 k-points) to 91 s (bands at 4 k-points) on 32 vCPUs, summing to 3.9 min.", "PBEsol+U single point, 2 runs (30 atoms, 4 k-points, spin-polarised): 13 to 21 s each on 4 vCPUs (Intel Xeon).", "PBEsol+U search for the lowest filling of the orbitals (30 atoms, 4 k-points, spin-polarised, light settings): 22 s on 4 vCPUs (Intel Xeon).", "Together these used 2.1 vCPU-hours."]}}